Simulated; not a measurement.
{"formula": "BaCa2ZnSe4", "space_group": "Cmcm", "property": "shifts of the vibrations at Γ with pressure", "method": {"name": "harmonic modes at Γ, from force constants by displacements in r²SCAN+rVV10, in cells with 2% less and more volume, with the shape and atoms relaxed", "program": "The DFT code, with our own scripts for the modes and their slopes", "known_error": "In our tests on 14 insulators without moments, half of 62 measured slopes, all under 10 cm⁻¹ per GPa, were met within 0.4, and nine in ten within 1.1."}, "notes": ["A Grüneisen parameter is −d ln ν/d ln V, and a slope is that times the frequency over the bulk modulus, both at zero pressure and 0 K.", "A line whose frequency is imaginary or zero is given no shift.", "Under 50 cm⁻¹ neither a Grüneisen parameter nor a slope counts as a value, since a small error in the forces can change them much.", "In our tests, two codes' Grüneisen parameters differed by up to 0.15 for lines above 170 cm⁻¹, and mostly by up to 0.4 for those from 90 to 150, and none under 90 was compared. For a line near 90 cm⁻¹ that pressure softens fast, they were −5.9 and −4.4.", "Polar modes are taken at their transverse frequencies.", "A negative frequency is an imaginary one.", "The remaining notes are on the crystal's structure and ground state.", "The gap in r²SCAN+rVV10 is typically 20 to 30% too narrow, by our tests."], "caution": "Some of these results are doubtful; see the notes after them.", "structure": {"cell": {"a": 4.196, "b": 14.193, "c": 14.485}, "sites": [["Ba", "4c", 0, 0.1139, 0.25], ["Ca", "8f", 0, 0.3706, 0.0529], ["Zn", "4c", 0, 0.8395, 0.25], ["Se", "4a", 0, 0, 0], ["Se", "4c", 0, 0.4365, 0.25], ["Se", "8f", 0, 0.265, 0.6184]], "relaxed_in": "r²SCAN+rVV10", "starting_structure": "a calculated one from the Alexandria database"}, "values": {"highest_mode_slope_cm-1_per_GPa": null, "highest_mode_gruneisen_parameter": null, "least_gruneisen_parameter_of_modes_from_50_cm-1": null, "modes": [{"frequency_cm-1": -28, "symmetry": "B1u", "allowed_in": "infrared", "gruneisen_parameter": null, "slope_cm-1_per_GPa": null, "kinetic_energy_and_motion": "Se 62%, Ba 31%"}, {"frequency_cm-1": 46, "symmetry": "B1g", "allowed_in": "Raman", "gruneisen_parameter": null, "slope_cm-1_per_GPa": null, "kinetic_energy_and_motion": "Ba 42%, Se 40%, Zn 15%"}, {"frequency_cm-1": 50, "symmetry": "Ag", "allowed_in": "Raman", "gruneisen_parameter": null, "slope_cm-1_per_GPa": null, "kinetic_energy_and_motion": "Ba 44%, Se 37%, Zn 18%"}, {"frequency_cm-1": 53, "symmetry": "B2u", "allowed_in": "infrared", "gruneisen_parameter": null, "slope_cm-1_per_GPa": null, "kinetic_energy_and_motion": "Se 91%"}, {"frequency_cm-1": 55, "symmetry": "B3g", "allowed_in": "Raman", "gruneisen_parameter": null, "slope_cm-1_per_GPa": null, "kinetic_energy_and_motion": "Ba 83%, Se 17%"}, {"frequency_cm-1": 59, "symmetry": "Au", "allowed_in": "neither Raman nor infrared", "gruneisen_parameter": null, "slope_cm-1_per_GPa": null, "kinetic_energy_and_motion": "Se 71%, Ca 29%"}, {"frequency_cm-1": 70, "symmetry": "B1u", "allowed_in": "infrared", "gruneisen_parameter": null, "slope_cm-1_per_GPa": null, "kinetic_energy_and_motion": "Se 74%, Ca 17%"}, {"frequency_cm-1": 83, "symmetry": "B3u", "allowed_in": "infrared", "gruneisen_parameter": null, "slope_cm-1_per_GPa": null, "kinetic_energy_and_motion": "Se 41%, Ba 28%, Ca 20%"}, {"frequency_cm-1": 87, "symmetry": "B1g", "allowed_in": "Raman", "gruneisen_parameter": null, "slope_cm-1_per_GPa": null, "kinetic_energy_and_motion": "Zn 47%, Se 33%, Ba 20%"}, {"frequency_cm-1": 87, "symmetry": "B3u", "allowed_in": "infrared", "gruneisen_parameter": null, "slope_cm-1_per_GPa": null, "kinetic_energy_and_motion": "Zn 41%, Ba 33%, Se 26%"}, {"frequency_cm-1": 89, "symmetry": "B1u", "allowed_in": "infrared", "gruneisen_parameter": null, "slope_cm-1_per_GPa": null, "kinetic_energy_and_motion": "Ba 41%, Se 38%"}, {"frequency_cm-1": 91, "symmetry": "B2g", "allowed_in": "Raman", "gruneisen_parameter": null, "slope_cm-1_per_GPa": null, "kinetic_energy_and_motion": "Se 90%"}, {"frequency_cm-1": 93, "symmetry": "B2u", "allowed_in": "infrared", "gruneisen_parameter": null, "slope_cm-1_per_GPa": null, "kinetic_energy_and_motion": "Se 47%, Ba 21%, Ca 20%"}, {"frequency_cm-1": 96, "symmetry": "B3g", "allowed_in": "Raman", "gruneisen_parameter": null, "slope_cm-1_per_GPa": null, "kinetic_energy_and_motion": "Se 63%, Zn 35%"}, {"frequency_cm-1": 103, "symmetry": "B3g", "allowed_in": "Raman", "gruneisen_parameter": null, "slope_cm-1_per_GPa": null, "kinetic_energy_and_motion": "Se 64%, Ca 19%, Zn 16%"}, {"frequency_cm-1": 105, "symmetry": "B1g", "allowed_in": "Raman", "gruneisen_parameter": null, "slope_cm-1_per_GPa": null, "kinetic_energy_and_motion": "Se 54%, Ba 37%"}, {"frequency_cm-1": 107, "symmetry": "Ag", "allowed_in": "Raman", "gruneisen_parameter": null, "slope_cm-1_per_GPa": null, "kinetic_energy_and_motion": "Ba 44%, Se 28%, Zn 21%"}, {"frequency_cm-1": 109, "symmetry": "B2u", "allowed_in": "infrared", "gruneisen_parameter": null, "slope_cm-1_per_GPa": null, "kinetic_energy_and_motion": "Ba 47%, Se 38%"}, {"frequency_cm-1": 110, "symmetry": "Au", "allowed_in": "neither Raman nor infrared", "gruneisen_parameter": null, "slope_cm-1_per_GPa": null, "kinetic_energy_and_motion": "Se 92%"}, {"frequency_cm-1": 115, "symmetry": "B3u", "allowed_in": "infrared", "gruneisen_parameter": null, "slope_cm-1_per_GPa": null, "kinetic_energy_and_motion": "Se 81%, Ba 16%"}, {"frequency_cm-1": 120, "symmetry": "B1u", "allowed_in": "infrared", "gruneisen_parameter": null, "slope_cm-1_per_GPa": null, "kinetic_energy_and_motion": "Se 91%"}, {"frequency_cm-1": 122, "symmetry": "B3g", "allowed_in": "Raman", "gruneisen_parameter": null, "slope_cm-1_per_GPa": null, "kinetic_energy_and_motion": "Se 73%"}, {"frequency_cm-1": 132, "symmetry": "Ag", "allowed_in": "Raman", "gruneisen_parameter": null, "slope_cm-1_per_GPa": null, "kinetic_energy_and_motion": "Se 80%"}, {"frequency_cm-1": 139, "symmetry": "B1u", "allowed_in": "infrared", "gruneisen_parameter": null, "slope_cm-1_per_GPa": null, "kinetic_energy_and_motion": "Se 73%"}, {"frequency_cm-1": 145, "symmetry": "B2u", "allowed_in": "infrared", "gruneisen_parameter": null, "slope_cm-1_per_GPa": null, "kinetic_energy_and_motion": "Se 82%"}, {"frequency_cm-1": 153, "symmetry": "Ag", "allowed_in": "Raman", "gruneisen_parameter": null, "slope_cm-1_per_GPa": null, "kinetic_energy_and_motion": "Se 56%, Ca 37%"}, {"frequency_cm-1": 166, "symmetry": "B1g", "allowed_in": "Raman", "gruneisen_parameter": null, "slope_cm-1_per_GPa": null, "kinetic_energy_and_motion": "Ca 87%"}, {"frequency_cm-1": 166, "symmetry": "B2g", "allowed_in": "Raman", "gruneisen_parameter": null, "slope_cm-1_per_GPa": null, "kinetic_energy_and_motion": "Ca 90%"}, {"frequency_cm-1": 170, "symmetry": "B2u", "allowed_in": "infrared", "gruneisen_parameter": null, "slope_cm-1_per_GPa": null, "kinetic_energy_and_motion": "Se 69%, Ca 31%"}, {"frequency_cm-1": 172, "symmetry": "B3u", "allowed_in": "infrared", "gruneisen_parameter": null, "slope_cm-1_per_GPa": null, "kinetic_energy_and_motion": "Se 62%, Zn 37%; stretches Zn–Se"}, {"frequency_cm-1": 173, "symmetry": "B1g", "allowed_in": "Raman", "gruneisen_parameter": null, "slope_cm-1_per_GPa": null, "kinetic_energy_and_motion": "Se 61%, Zn 37%; stretches Zn–Se"}, {"frequency_cm-1": 178, "symmetry": "B2u", "allowed_in": "infrared", "gruneisen_parameter": null, "slope_cm-1_per_GPa": null, "kinetic_energy_and_motion": "Se 46%, Zn 33%, Ca 20%"}, {"frequency_cm-1": 183, "symmetry": "B1u", "allowed_in": "infrared", "gruneisen_parameter": null, "slope_cm-1_per_GPa": null, "kinetic_energy_and_motion": "Ca 64%, Se 29%"}, {"frequency_cm-1": 192, "symmetry": "B3g", "allowed_in": "Raman", "gruneisen_parameter": null, "slope_cm-1_per_GPa": null, "kinetic_energy_and_motion": "Ca 73%, Se 24%"}, {"frequency_cm-1": 193, "symmetry": "Au", "allowed_in": "neither Raman nor infrared", "gruneisen_parameter": null, "slope_cm-1_per_GPa": null, "kinetic_energy_and_motion": "Ca 63%, Se 37%"}, {"frequency_cm-1": 193, "symmetry": "B3u", "allowed_in": "infrared", "gruneisen_parameter": null, "slope_cm-1_per_GPa": null, "kinetic_energy_and_motion": "Ca 62%, Se 37%"}, {"frequency_cm-1": 196, "symmetry": "Ag", "allowed_in": "Raman", "gruneisen_parameter": null, "slope_cm-1_per_GPa": null, "kinetic_energy_and_motion": "Ca 64%, Se 27%"}, {"frequency_cm-1": 202, "symmetry": "B1u", "allowed_in": "infrared", "gruneisen_parameter": null, "slope_cm-1_per_GPa": null, "kinetic_energy_and_motion": "Ca 63%, Se 37%"}, {"frequency_cm-1": 210, "symmetry": "B2u", "allowed_in": "infrared", "gruneisen_parameter": null, "slope_cm-1_per_GPa": null, "kinetic_energy_and_motion": "Ca 50%, Se 30%, Zn 19%"}, {"frequency_cm-1": 224, "symmetry": "B1u", "allowed_in": "infrared", "gruneisen_parameter": null, "slope_cm-1_per_GPa": null, "kinetic_energy_and_motion": "Se 43%, Zn 43%; stretches Zn–Se"}, {"frequency_cm-1": 225, "symmetry": "B3g", "allowed_in": "Raman", "gruneisen_parameter": null, "slope_cm-1_per_GPa": null, "kinetic_energy_and_motion": "Ca 94%"}, {"frequency_cm-1": 229, "symmetry": "Ag", "allowed_in": "Raman", "gruneisen_parameter": null, "slope_cm-1_per_GPa": null, "kinetic_energy_and_motion": "Se 59%, Ca 25%, Zn 16%; stretches Zn–Se"}, {"frequency_cm-1": 236, "symmetry": "Ag", "allowed_in": "Raman", "gruneisen_parameter": null, "slope_cm-1_per_GPa": null, "kinetic_energy_and_motion": "Ca 61%, Zn 24%"}, {"frequency_cm-1": 239, "symmetry": "B3g", "allowed_in": "Raman", "gruneisen_parameter": null, "slope_cm-1_per_GPa": null, "kinetic_energy_and_motion": "Se 53%, Zn 43%; stretches Zn–Se"}, {"frequency_cm-1": 257, "symmetry": "B2u", "allowed_in": "infrared", "gruneisen_parameter": null, "slope_cm-1_per_GPa": null, "kinetic_energy_and_motion": "Se 44%, Ca 43%"}], "bulk_modulus_GPa": 48, "percent_change_of_axes_for_1_percent_of_volume": {"a": 0.29, "b": 0.32, "c": 0.4}}, "ground_state": {"method": "r²SCAN+rVV10", "program": "dft", "energy_above_hull_meV_per_atom": 35, "magnetic_order": "none"}, "notes_on_the_results": {"notes": ["An imaginary frequency means that in r²SCAN+rVV10 the crystal would distort along that vibration. Moving the atoms along the vibration at 28i cm⁻¹ would lower the space group to Cmc2_1.", "No shift counts as a value, since the structure is unstable as calculated.", "Its harmonic spectrum, by frozen waves, has a mode of 28i cm⁻¹ at Γ, so the crystal may distort at 0 K, and all of this is for the undistorted structure."]}, "run_times": {"this_property": ["r²SCAN+rVV10 relaxation in a fixed cell, 6 runs (16 atoms, 96 k-points): from 14 s (3 steps) to 48 s (4 steps) on 16 vCPUs, summing to 2.9 min.", "r²SCAN+rVV10 finite-difference Γ-point phonons with their ground state, 3 runs (16 atoms, 48 k-points): 2.9 to 3.2 min each on 16 vCPUs (Intel Xeon), summing to 9.1 min.", "Together these used 3.2 vCPU-hours."]}}